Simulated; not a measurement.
{"material": "Lu2Au2In", "structure_type": "space group P4/mbm", "space_group": "P4/mbm (127)", "method": "Plane-wave PAW DFT, on a perfect, fully ordered crystal. r²SCAN, PBEsol and RPBE each relaxed it at 0 K within its space group, and searched its primitive cell for a lower electronic or magnetic state. Each keeps its own lattice. The main method is r²SCAN, whose lattice and moments any further method takes, with no such search. Spin–orbit coupling is left out unless it's named. The linearised Boltzmann equation was solved with harmonic phonons and their couplings from density-functional perturbation theory. It leaves out thermal expansion, anharmonicity, defects, and scattering by other electrons or by spins. A mean resistivity is that of the mean conductivity. A mean free path is the Fermi surface's ρλ over the resistivity, unless it's weighted by the current.", "lab_check": "This method missed its lab check. At room temperature the main method differed from the measured phonon-limited resistivities of 10 compounds by a factor of 1.6 on average (7 too low). Studies of one compound can differ by 70%. It differed from 16 less certain values, most of which include defects' resistance, by a factor of 1.9 on average (15 too low).", "conventional_cell_by_method": {"r²SCAN": {"a_A": 7.7984, "c_A": 3.637}, "PBEsol": {"a_A": 7.7465, "c_A": 3.6036}, "RPBE": {"a_A": 7.9516, "c_A": 3.7135}}, "primitive_cell_in_r²SCAN": {"vectors_A": [[7.7984, 0.0, 0.0], [0.0, 7.7984, 0.0], [0.0, 0.0, 3.637]], "fractional_sites": [["Lu", 0.1672, 0.6672, 0.0], ["Lu", 0.8328, 0.3328, 0.0], ["Lu", 0.3328, 0.1672, 0.0], ["Lu", 0.6672, 0.8328, 0.0], ["Au", 0.3697, 0.8697, 0.5], ["Au", 0.6303, 0.1303, 0.5], ["Au", 0.1303, 0.3697, 0.5], ["Au", 0.8697, 0.6303, 0.5], ["In", 0.0, 0.0, 0.5], ["In", 0.5, 0.5, 0.5]]}, "doubts": ["Some of these results are doubtful; see the notes after them."], "by_method": {"RPBE": {"resistivity_uohm_cm": {"295 K": {"along a": 54.5, "along c": 23.4, "mean": 37.8}, "373 K": {"along a": 68.4, "along c": 29.6, "mean": 47.6}, "673 K": {"along a": 120.0, "along c": 54.8, "mean": 85.8}}, "at_295_K": {"mean_free_path_nm": {"along a": 4.36, "along c": 3.98}, "current_weighted_mean_free_path_nm": {"along a": 5.15, "along c": 4.35}}, "on_the_0_K_Fermi_surface": {"electron_phonon_coupling": 0.507, "transport_coupling": {"along a": 0.524, "along c": 0.684}, "log_mean_phonon_meV": 6.21, "squared_plasma_energy_eV2": {"along a": 10.9, "along c": 31.1}}}}, "no_result_at_295_K": {"r²SCAN": "Its harmonic phonons have imaginary modes, of up to 1.5i meV, beside which the resistivity has no converged value. With any such modes left out, the bulk's mean came to 35.4 µΩ cm at 295 K, which may be far off.", "PBEsol": "Its harmonic phonons have imaginary modes, of up to 2.8i meV, beside which the resistivity has no converged value. With any such modes left out, the bulk's mean came to 32.5 µΩ cm at 295 K, which may be far off.", "r²SCAN with spin–orbit coupling": "Its harmonic phonons have imaginary modes, of up to 2i meV, beside which the resistivity has no converged value. With any such modes left out, the bulk's mean came to 45.9 µΩ cm at 295 K, which may be far off."}, "no_result_at_373_K": {"r²SCAN": "Its harmonic phonons have imaginary modes, of up to 1.6i meV, beside which the resistivity has no converged value. With any such modes left out, the bulk's mean came to 44.8 µΩ cm at 373 K, which may be far off.", "PBEsol": "Its harmonic phonons have imaginary modes, of up to 2.8i meV, beside which the resistivity has no converged value. With any such modes left out, the bulk's mean came to 41.4 µΩ cm at 373 K, which may be far off.", "r²SCAN with spin–orbit coupling": "Its harmonic phonons have imaginary modes, of up to 2i meV, beside which the resistivity has no converged value. With any such modes left out, the bulk's mean came to 58 µΩ cm at 373 K, which may be far off."}, "no_result_at_673_K": {"r²SCAN": "Its harmonic phonons have imaginary modes, of up to 1.7i meV, beside which the resistivity has no converged value. With any such modes left out, the bulk's mean came to 80.8 µΩ cm at 673 K, which may be far off.", "PBEsol": "Its harmonic phonons have imaginary modes, of up to 2.9i meV, beside which the resistivity has no converged value. With any such modes left out, the bulk's mean came to 75.3 µΩ cm at 673 K, which may be far off.", "r²SCAN with spin–orbit coupling": "Its harmonic phonons have imaginary modes, of up to 2.2i meV, beside which the resistivity has no converged value. With any such modes left out, the bulk's mean came to 105 µΩ cm at 673 K, which may be far off."}, "mean_resistivity_at_295_K": {"over_copper's_in_the_same_functional": {"RPBE": 20.2}}, "notes_on_the_results": {"doubts": ["In r²SCAN, PBEsol, RPBE and r²SCAN with spin–orbit coupling the program warned that its phonons hadn't converged with their meshes.", "Its lattice has imaginary harmonic phonons at 295 K in r²SCAN, PBEsol and r²SCAN with spin–orbit coupling, of up to 2.8i meV. Whether the real crystal keeps this structure wasn't calculated."]}, "run_times": ["r²SCAN relaxation of the crystal, with a search for lower electronic states, in the DFT code (10 atoms): 283 s on 32 vCPUs (Intel Xeon).", "PBEsol relaxation of the crystal, with a search for lower electronic states, in the DFT code (10 atoms): 60 s on 32 vCPUs (AMD EPYC).", "RPBE relaxation of the crystal, with a search for lower electronic states, in the DFT code (10 atoms): 70 s on 32 vCPUs (AMD EPYC).", "r²SCAN phonons and phonon-limited resistivity, in the DFT code, 2 runs (10 atoms): 208 to 512 s each on one H100.", "PBEsol phonons and phonon-limited resistivity, in the DFT code, 2 runs (10 atoms): 91 to 101 s each on one H100.", "RPBE phonons and phonon-limited resistivity, in the DFT code (10 atoms): 117 s on one H100.", "r²SCAN with spin–orbit coupling phonons and phonon-limited resistivity, in the DFT code, 2 runs (10 atoms): 22,649 to 25,550 s each on 32 vCPUs (AMD EPYC, Intel Xeon).", "r²SCAN phonons and phonon-limited resistivity, in the DFT code (10 atoms): 5,409 s on 32 vCPUs (Intel Xeon).", "RPBE phonons and phonon-limited resistivity, in the DFT code (10 atoms): 1,760 s on 32 vCPUs (Intel Xeon)."]}